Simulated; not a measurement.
{"formula": "YZr3Ru4", "space_group": "R-3m", "property": "orbital make-up of the electronic states", "method": {"name": "r²SCAN, with Löwdin's projections of the states", "program": "our DFT code", "known_error": "In our tests on 61 crystals, our DFT code and VASP agreed within 0.05 eV on a centre and 1 point on a share nine times in ten, but another choice of orbitals often changes a share by 10 to 60% of itself, and typically moves a centre by 0.1 eV, or by 0.3 for an early metal's d and 0.7 for a metal's p."}, "notes": ["Our DFT code projects the states on free atoms' orbitals, made orthogonal by Löwdin's method, and our own script averages over energy, so counts and shares are approximate.", "A shell's centre is the mean energy of the middle 80% of its filled states, over all its element's atoms, and its marks are the means around their 10% and 90% points. Its count includes its share of the bonds, so a formally empty shell has one too.", "Energies are from the Fermi level, and states are counted down to −12 eV, or −17 for Y 4d and Zr 4d. A shell may have gaps between its marks, so its centre is a mean and needn't be a level. Weight in a distant band can pull a mark far out, and the centre too.", "Densities of states are of both spins, and are converged to about 5%, except beside narrow peaks and in dips. Those at the Fermi level are averaged over about 0.1 eV, so beside a steep edge they take in its tail.", "The rest of the states lies in shells that aren't named, such as most elements' outer s, or in no orbital, as between the atoms. Most metals' empty p shells aren't projected on, so their neighbours' counts and shares take in part of that weight.", "The d shell of Y is wide enough to take in part of the neighbours' states, so its weight in the filled states and at the Fermi level can be too high."], "structure": {"cell": {"a": 4.653, "c": 22.867}, "sites": [["Y", "3a", 0, 0, 0], ["Zr", "3b", 0, 0, 0.5], ["Zr", "6c", 0, 0, 0.2491], ["Ru", "6c", 0, 0, 0.128], ["Ru", "6c", 0, 0, 0.3787]], "relaxed_in": "r²SCAN", "starting_structure": "a calculated one from the Alexandria database"}, "values": {"filled_shells": {"Y 4d": {"electrons_per_atom": 2.2, "centre_eV": -2.42, "lower_mark_eV": -3.9, "upper_mark_eV": -0.8}, "Zr 4d": {"electrons_per_atom": 2.8, "centre_eV": -2.59, "lower_mark_eV": -4.0, "upper_mark_eV": -0.9}, "Ru 4d": {"electrons_per_atom": 7.4, "centre_eV": -2.31, "lower_mark_eV": -3.7, "upper_mark_eV": -1.1}}, "states_at_the_fermi_level_per_eV_per_atom": 0.26, "mean_states_per_eV_per_atom_in_ranges_from_the_fermi_level": {"−1.5 to 0 eV": 0.84, "−0.3 to 0 eV": 0.32, "0 to 0.3 eV": 0.25, "0 to 1.5 eV": 0.63}, "shares_at_the_fermi_level_percent": {"Ru 4d": 36, "Zr 4d": 30, "Y 4d": 7, "the rest": 27}, "states_at_the_fermi_level_per_eV_per_atom_of_its_element": {"Y 4d": 0.15, "Zr 4d": 0.21, "Ru 4d": 0.19}}, "ground_state": {"method": "r²SCAN", "program": "our DFT code", "energy_above_hull_meV_per_atom": 15, "magnetic_order": "none"}, "notes_on_the_results": {"notes": ["Within 1.5 eV of the Fermi level the density of states, per eV and atom and averaged over about 0.1 eV, is highest (2.08) at the lower end of that range. Within 1.5 eV of the Fermi level it is lowest (0.22) at +0.45 eV."]}, "run_times": {"this_property": ["Our DFT code, r²SCAN single point with density of states (8 atoms, 9×9×9 k-mesh, 17×17×17 k-mesh for the density of states): 31 s on 16 vCPUs (AMD EPYC)."]}}